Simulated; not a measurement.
{"material": "amorphous Ge₃₄Se₅₁Te₁₅", "family": "infrared chalcogenide glasses", "design": {"base": "Se", "second": "Te", "second_percent": 15, "third": "Ge", "third_percent": 34, "fourth": null, "fourth_percent": 0}, "nominal_atomic_percent": {"Ge": 34.0, "Se": 51.0, "Te": 15.0}, "method": "One cell of this glass, which learned potentials quenched from the melt and DFT then relaxed. One cell's values scatter about the glass's. The melts were cooled under a load, which was chosen to bring six trial glasses near their measured densities. So fast a quench leaves more disorder than a real glass has, and the composition may really crystallise or unmix. VASP then calculated the cells in r²SCAN+rVV10 at one k-point, without spin. A cell counts as relaxed if no force is over 0.15 eV/Å. A learned potential proposes how the ions follow a strain or a field, and directions in which it slides are pinned. That can leave one cell's modulus a fifth too high. The moduli are Voigt's averages, an upper bound. Neighbours are counted within 0.4 Å of the sum of their covalent radii but not across four-membered rings, and their means are over the atoms. The mean bond length averages each kind of bond's median. The formation energy is from the elements' crystals and molecules, whose runs had their own cutoff and k-meshes, with no correction. The electrons' responses are plain r²SCAN's. The spectrum is of independent electrons on a finer mesh, with the empty bands raised by HSE06's shift. Tauc's line is fitted where α is 100,000 to 400,000 per cm. The index is at 1550 nm, from that spectrum alone. The index leaves out the defects' absorption, below the Tauc gap or under 0.25 eV in r²SCAN. A nearly gapless cell's index can be a fifth from the others'.", "check_against_measurements": {"summary": "Against measurements on chalcogenide films and glasses, this method's mean error, and its root-mean-square error in a change, were: density 3% low and 4% (32 cases, and 1 with no value); Young's modulus 14% low and 20% (32 cases); index 7% high and 11% (18 cases); dielectric constant κ 4% high and 24% (8 cases, and 2 with no value); Tauc gap 22% low and 29% (27 cases). Over amorphous materials of all sorts, they were 1% high and 2% for 50 bond lengths, and 1% high and 13% for 53 coordination numbers. Between like materials the Tauc gap did no better than predicting no change. There were too few cases to judge dielectric constant κ. No formation energy or thermal conductivity was compared.", "properties": {"density": {"bar": "met", "least_change_taken_as_resolved": "10%"}, "Young's modulus": {"bar": "missed, with an error in a change of 20%, against a bar of 13% and 44% for predicting no change", "least_change_taken_as_resolved": "22%"}, "refractive index": {"bar": "missed, with an error in a change of 11%, against a bar of 3.5% and 22% for predicting no change", "least_change_taken_as_resolved": "13%"}, "mean bond length": {"bar": "missed, with an error in a change of 2.7% among films, against a bar of 2% and 22% for predicting no change", "least_change_taken_as_resolved": "4%"}, "mean coordination number": {"bar": "missed, with an error in a change of 13% (15% among films), against a bar of 10% and 69% for predicting no change", "least_change_taken_as_resolved": "17%"}}, "failed": {"Tauc gap, between like materials": "an error in a change of 29%, against a bar of 9% and 24% for predicting no change"}}, "atoms_in_the_cell": {"Ge": 34, "Se": 51, "Te": 15}, "density_g_per_cm3": 4.495, "youngs_modulus_gpa": 18.516, "mean_coordination": 2.68, "mean_bond_length_angstrom": 2.447, "formation_energy_ev_per_atom": -0.137, "bulk_modulus_gpa": 13.92, "shear_modulus_gpa": 7.243, "failures": [], "structure_from_the_learned_potential": {"cubic_cell_side_angstrom": 14.563, "positions_angstrom": {"Ge": [[10.473, 12.92, 1.455], [6.837, 4.078, 2.598], [12.82, 4.709, 0.972], [5.823, 7.972, 10.277], [4.893, 14.381, 6.678], [0.631, 5.285, 5.859], [3.404, 13.823, 3.266], [8.463, 3.473, 5.848], [14.472, 13.305, 7.573], [2.334, 5.838, 9.459], [13.271, 7.188, 3.562], [5.27, 4.565, 11.14], [4.066, 2.251, 1.491], [2.125, 9.32, 14.498], [4.493, 12.027, 7.606], [13.079, 0.823, 9.124], [1.969, 8.936, 11.601], [7.754, 12.834, 9.128], [2.039, 1.518, 8.506], [12.88, 0.139, 14.026], [8.772, 10.491, 1.549], [2.088, 11.392, 1.967], [11.351, 10.623, 4.17], [2.747, 5.023, 7.127], [7.761, 7.956, 13.411], [10.587, 13.841, 11.352], [12.054, 3.959, 4.541], [10.808, 6.217, 12.835], [10.73, 8.827, 6.877], [5.302, 1.142, 9.881], [1.618, 10.043, 8.068], [0.71, 2.019, 0.081], [12.279, 9.792, 11.423], [9.551, 7.891, 9.993]], "Se": [[8.743, 9.35, 11.734], [14.173, 3.224, 5.304], [5.403, 13.475, 4.412], [12.419, 12.849, 12.597], [9.316, 6.714, 0.09], [7.942, 6.08, 3.144], [12.541, 0.014, 6.972], [9.736, 9.119, 3.23], [13.468, 9.454, 4.203], [10.005, 12.205, 9.713], [0.182, 10.178, 10.7], [10.676, 0.538, 0.43], [3.095, 9.225, 2.085], [8.32, 12.688, 2.4], [4.065, 6.177, 5.496], [11.426, 3.371, 2.347], [0.029, 2.691, 9.059], [11.886, 4.192, 13.406], [13.937, 1.774, 12.697], [8.478, 8.41, 8.006], [1.783, 14.532, 6.688], [0.985, 6.55, 3.873], [3.497, 10.304, 12.815], [11.174, 1.406, 10.436], [2.97, 0.639, 10.482], [11.742, 8.514, 9.312], [2.883, 4.399, 11.232], [3.305, 8.05, 9.74], [12.775, 7.063, 1.264], [0.557, 4.136, 1.129], [2.922, 11.754, 9.347], [1.486, 7.371, 13.342], [0.355, 10.84, 0.46], [14.413, 0.111, 1.275], [10.459, 11.068, 14.536], [2.697, 1.519, 3.293], [6.64, 10.977, 8.177], [12.113, 12.668, 3.13], [7.182, 2.345, 4.195], [3.666, 12.95, 1.071], [1.572, 12.452, 4.008], [3.694, 2.867, 7.375], [11.638, 6.234, 4.977], [14.315, 13.533, 9.923], [10.714, 2.726, 6.047], [2.963, 1.946, 13.961], [6.146, 2.534, 11.806], [4.523, 4.498, 2.148], [14.327, 11.139, 6.836], [10.606, 11.227, 6.325], [12.642, 7.693, 12.653]], "Te": [[6.298, 0.94, 0.999], [7.639, 2.516, 8.139], [7.76, 14.5, 7.06], [8.563, 14.411, 12.912], [6.596, 9.572, 0.514], [14.374, 6.265, 9.752], [9.431, 5.451, 10.775], [6.093, 5.569, 8.928], [14.362, 7.351, 7.26], [5.498, 6.695, 12.769], [6.392, 13.478, 11.266], [5.291, 8.166, 6.496], [3.532, 10.207, 5.824], [8.055, 6.041, 5.701], [7.732, 3.208, 0.333]]}}, "structure_relaxed_by_dft": {"cubic_cell_side_angstrom": 14.593, "positions_angstrom": {"Ge": [[10.573, 12.925, 1.578], [6.549, 4.181, 2.662], [13.314, 4.921, 0.715], [5.582, 8.049, 10.533], [4.996, 14.513, 6.741], [0.291, 5.134, 6.145], [3.53, 13.826, 3.265], [8.376, 3.51, 5.615], [0.079, 13.274, 7.56], [2.056, 5.706, 9.668], [13.191, 7.064, 3.575], [5.162, 4.615, 11.32], [4.156, 2.13, 1.231], [1.909, 9.297, 14.492], [4.718, 12.108, 7.651], [13.295, 0.758, 9.172], [1.776, 8.942, 11.535], [7.998, 12.987, 9.215], [2.264, 1.465, 8.477], [13.009, 0.133, 14.169], [8.857, 10.509, 1.604], [2.141, 11.359, 1.979], [11.459, 10.526, 4.228], [2.499, 5.01, 7.312], [7.702, 7.89, 13.603], [10.785, 13.856, 11.5], [11.94, 3.891, 4.296], [10.948, 6.533, 12.897], [10.662, 8.684, 6.918], [5.586, 1.363, 9.969], [1.951, 9.9, 7.551], [0.877, 2.013, 14.558], [12.34, 10.168, 11.096], [9.342, 7.982, 10.127]], "Se": [[8.338, 9.371, 11.826], [13.515, 3.193, 5.942], [5.517, 13.591, 4.49], [12.612, 12.847, 12.719], [9.398, 6.702, 0.155], [7.321, 6.361, 3.173], [12.679, 14.517, 7.043], [9.946, 9.032, 3.125], [13.533, 9.255, 4.404], [10.158, 12.162, 9.928], [0.178, 10.175, 10.375], [10.836, 0.541, 0.622], [2.92, 9.08, 2.034], [8.444, 12.659, 2.6], [3.58, 6.457, 5.705], [11.959, 3.458, 1.949], [0.253, 2.631, 9.064], [12.368, 4.646, 13.126], [13.91, 1.831, 12.781], [8.383, 8.18, 8.015], [1.933, 14.531, 6.647], [0.653, 5.959, 3.941], [3.315, 10.254, 12.798], [11.388, 1.352, 10.486], [3.305, 0.443, 10.328], [11.546, 8.528, 9.384], [2.792, 4.274, 11.4], [3.106, 7.892, 9.805], [13.157, 7.228, 1.213], [0.999, 4.248, 0.743], [3.005, 11.498, 9.168], [1.126, 7.434, 13.263], [0.308, 10.971, 0.523], [0.04, 0.197, 1.309], [10.468, 11.182, 14.572], [2.823, 1.495, 3.115], [6.872, 11.121, 8.333], [12.265, 12.568, 3.207], [6.386, 2.75, 4.536], [3.901, 12.77, 1.162], [1.674, 12.484, 3.998], [3.76, 2.986, 7.38], [11.292, 6.137, 4.651], [14.588, 13.528, 9.935], [10.159, 2.321, 4.572], [3.066, 1.643, 13.773], [6.167, 2.669, 12.057], [4.384, 4.447, 1.694], [14.475, 11.143, 6.751], [10.583, 11.095, 6.34], [12.058, 8.63, 12.983]], "Te": [[6.461, 0.883, 1.068], [7.895, 2.625, 8.045], [7.899, 0.017, 7.07], [8.79, 0.011, 13.052], [6.631, 9.54, 0.714], [14.104, 6.094, 9.976], [9.468, 5.566, 10.973], [6.016, 5.68, 9.157], [14.094, 7.246, 7.472], [5.359, 6.705, 13.017], [6.638, 13.738, 11.326], [5.301, 8.107, 6.604], [4.094, 10.444, 5.606], [7.907, 6.104, 5.655], [7.952, 3.164, 0.725]]}}, "run_times": ["melt and quench on a learned NEP in LAMMPS, and an anneal on PET-MAD-S 1.6, 6 runs (100 atoms): 1,192 to 1,267 s each on 4 vCPUs (Intel Xeon).", "r²SCAN+rVV10 relaxation in VASP, 6 runs (100 atoms): 483 to 1,555 s each on 16 vCPUs (AMD EPYC, Intel Xeon).", "r²SCAN response to a field in VASP, 4 runs (100 atoms): 2,566 to 3,490 s each on 16 vCPUs (AMD EPYC, Intel Xeon).", "r²SCAN+rVV10 force constants in VASP, 4 runs (100 atoms): 576 to 711 s each on 16 vCPUs (AMD EPYC, Intel Xeon).", "r²SCAN+rVV10 elastic constants in VASP, 6 runs (100 atoms): 810 to 1,229 s each on 16 vCPUs (AMD EPYC, Intel Xeon).", "HSE06 levels in VASP, 4 runs (100 atoms): 172 to 331 s each on 16 vCPUs (AMD EPYC, Intel Xeon).", "r²SCAN optical spectrum in VASP, 4 runs (100 atoms): 353 to 1,129 s each on 16 vCPUs (AMD EPYC, Intel Xeon)."]}